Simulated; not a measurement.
{"formula": "Nb2Ni3Ru3", "space_group": "Pmmm", "property": "electric field gradients and quadrupole couplings", "method": {"name": "r²SCAN", "program": "our DFT code", "known_error": "In our tests on 74 crystals, none a known magnet or with a U, 83 quadrupole couplings lay typically 10% from the measured ones, but small ones can be far off, and in four salts with nearly degenerate d orbitals Fe's Mössbauer splittings were mostly 1.6 to 3 times too large."}, "notes": ["The gradients are for atoms at rest. Vzz is the tensor's principal value of largest size. A coupling is the size of eQVzz/h, for the isotope's tabulated quadrupole moment Q (Stone, IAEA, INDC(NDS)-0833, 2021). A site's number counts its element's sites in the structure's order.", "The gradients are those of the magnetic state, whose order, uneven filling of the orbitals or slight distortion can give a site a gradient or an asymmetry that the structure's symmetry forbids. Where it makes a site's atoms differ, the largest is given. An NQR line leaves out the hyperfine field of that order, which would split it."], "caution": "Some of these results are doubtful; see the notes after them.", "structure": {"cell": {"a": 3.775, "b": 3.831, "c": 7.362}, "sites": [["Nb", "2q", 0, 0, 0.2472], ["Ni", "1e", 0, 0.5, 0], ["Ni", "2t", 0.5, 0.5, 0.2451], ["Ru", "1b", 0.5, 0, 0], ["Ru", "1d", 0.5, 0, 0.5], ["Ru", "1g", 0, 0.5, 0.5]], "relaxed_in": "r²SCAN", "starting_structure": "a calculated one from the Alexandria database"}, "values": {"sites": {"Nb": {"Vzz_1e21_V_per_m2": 0.41, "asymmetry": 0.52, "Vzz_axis": "along b", "isotope": "93Nb", "quadrupole_coupling_size_MHz": 3.2, "highest_NQR_line_MHz": 0.522}, "Ni1": {"Vzz_1e21_V_per_m2": 2.42, "asymmetry": 0.27, "isotope": "61Ni", "quadrupole_coupling_size_MHz": 9.49, "highest_NQR_line_MHz": 4.8}, "Ni2": {"Vzz_1e21_V_per_m2": -0.57, "asymmetry": 0.89, "isotope": "61Ni", "quadrupole_coupling_size_MHz": 2.25, "highest_NQR_line_MHz": 1.26}, "Ru1": {"Vzz_1e21_V_per_m2": -6.01, "asymmetry": 0.03, "isotope": "101Ru", "quadrupole_coupling_size_MHz": 66.9, "highest_NQR_line_MHz": 20.1}, "Ru2": {"Vzz_1e21_V_per_m2": -3.49, "asymmetry": 0.72, "isotope": "101Ru", "quadrupole_coupling_size_MHz": 38.8, "highest_NQR_line_MHz": 10.8}, "Ru3": {"Vzz_1e21_V_per_m2": 1.92, "asymmetry": 0.84, "isotope": "101Ru", "quadrupole_coupling_size_MHz": 21.3, "highest_NQR_line_MHz": 5.8}}}, "ground_state": {"method": "r²SCAN", "program": "our DFT code", "energy_above_hull_meV_per_atom": 3, "magnetic_order": "ferromagnetic", "kind_of_order_is_decided_in_this_method": false}, "notes_on_the_results": {"notes": ["At Nb, a coarser mesh of k-points changes the gradient by 11%.", "By Löwdin's projections, Nb's d orbitals hold 4.28 electrons, and dxy + dx²−y² − (dxz + dyz)/2 − dz² is +0.01, with z along the axis of Vzz. These counts move charge from anions to cations, so they compare only between sites with like neighbours, and to about 0.03 electron. A positive imbalance makes Vzz more positive, but uneven p orbitals, which aren't counted, often outweigh it.", "The gradient at Ni1 and Ni2 is less sure than the known error says. In our repeats of gradients over 0.3 × 10²¹ V/m² that passed our other checks, our DFT code's and VASP's sizes differed by over a quarter at 17 of 48 sites of Ni and 12 of 44 of Ir, against 4% of all others.", "At Ni1, Ni2, Ru1, Ru2 and Ru3, a coarser mesh of k-points may change the gradient by up to a quarter, or by 0.04 × 10²¹ V/m² where it is small.", "Where the asymmetry is near 1, Vzz's sign and axis say little.", "The remaining notes are on the crystal's structure and ground state.", "The magnetic order is undecided, since the lowest states are too close to rank with confidence. DFT often gives a metal weak moments that the real one lacks, so this one's may not be real."]}, "run_times": {"this_property": ["Our DFT code, r²SCAN single point with electric field gradients, 2 runs (8 atoms, spin-polarised): 77 s (1,764 k-points) and 2.3 min (3,600 k-points) on 16 vCPUs (AMD EPYC).", "Our DFT code, r²SCAN single point (8 atoms, 810 k-points, spin-polarised): 52 s on 16 vCPUs (AMD EPYC).", "Together these used 71 vCPU-minutes."]}}